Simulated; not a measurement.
{"formula": "Y2NpO6", "space_group": "Immm", "property": "magnetic ground state among collinear orders", "method": {"name": "r²SCAN+U (U = 1 eV on Np)", "program": "dft", "known_error": "Our tests don't give its error for the magnetic order of a compound of Np or Pu, and it can choose the wrong order, or give one to a crystal that really has none."}, "notes": ["The moments are spins alone, and a site's is that within a sphere whose radius is about 0.4 of its atom's shortest bond.", "A label such as O2 counts that element's sites, in the structure's order.", "The values with spin–orbit coupling rest on a further run, with no atom moved and the spins started along c. All the others leave it out. A small change in an actinide's spin doesn't show that the coupling matters little.", "The moments on neptunium are the spins alone, without the orbital moment, which opposes the spin and is usually as large or larger. The real moments on neptunium, and their order, may be quite different, or they may vanish.", "With spin–orbit coupling a gap in r²SCAN+U is usually too narrow, so it needn't be nearer the real one than the gap without."], "caution": "Some of these results are doubtful; see the notes after them.", "values": {"magnetic_order": "antiferromagnetic", "kind_of_order_is_decided_in_this_method": false, "net_moment_μB_per_formula_unit": 0.0, "site_moments_μB": {"Np": [1.12, -1.12], "O2": [0.06, -0.06]}, "with_spin_orbit": {"sizes_of_spin_moments_μB": {"Np": 1.04}}, "without_it_on_the_same_k_points": {"sizes_of_spin_moments_μB": {"Np": 1.12}}, "list_of_orders": [{"order": "the ground state's order (spins opposed in none of the Np–Np pairs at 3.89 Å, all at 5.30 Å and half at 6.37 Å)", "energy_meV_per_magnetic_atom": -0.4}, {"order": "spins opposed in none of the Np–Np pairs at 3.89 Å, half at 5.30 Å and 3/4 at 6.37 Å", "energy_meV_per_magnetic_atom": -0.3}, {"order": "spins opposed in none of the Np–Np pairs at 3.89 Å, half at 5.30 Å and 1/4 at 6.37 Å", "energy_meV_per_magnetic_atom": -0.2}, {"order": "spins opposed in none of the Np–Np pairs at 3.89 Å, none at 5.30 Å and all at 6.37 Å", "energy_meV_per_magnetic_atom": -0.2}, {"order": "parallel spins", "energy_meV_per_magnetic_atom": 0}, {"order": "spins opposed in all of the Np–Np pairs at 3.89 Å, all at 5.30 Å and half at 6.37 Å", "energy_meV_per_magnetic_atom": 9.2}]}, "structure": {"cell": {"a": 3.885, "b": 5.302, "c": 10.911}, "sites": [["Y", "4i", 0, 0, 0.3364], ["Np", "2a", 0, 0, 0], ["O", "4h", 0, 0.2685, 0.5], ["O", "8l", 0, 0.2418, 0.1555]], "relaxed_in": "r²SCAN+U (U = 1 eV on Np)", "starting_structure": "a calculated one, made by putting other elements into a structure from the Materials Project or the Crystallography Open Database and relaxing it with the learned potential PET-OMat"}, "ground_state": {"method": "r²SCAN+U", "program": "dft", "energy_above_hull_meV_per_atom": 8}, "notes_on_the_results": {"notes": ["By their coarse meshes of k-points, the list's energies can be several meV off.", "The magnetic order is undecided, since the lowest states are too close to rank with confidence. One of them has a net moment of 1.0 μB per formula unit, and the values are for another. Spins are parallel out to 3.89 Å, and opposed in all of the Np–Np pairs at 5.30 Å and in half at 6.37 Å. The spins form alternating (011) layers, 4.8 Å apart.", "This is the lowest state found from ten collinear starts. The list's distances and energies, per Np, are from rougher runs with fewer k-points, on the structure relaxed from parallel spins. With the full k-points, and relaxed only where that promised a gain, this state lies 0.3 meV per Np below parallel spins. Relaxing this order promised next to no gain, so its structure is the one to which the parallel start relaxed. The gap depends on the order: in r²SCAN+U and on the same k-points, another state, with a net moment of 1.0 μB per formula unit, has a gap that is 0.10 eV narrower. The list leaves out further states, from −0.2 up.", "The electrons with a U may settle in several states, and this is the lowest that a search found in this cell."]}}